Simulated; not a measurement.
{"formula": "CeRhIn5", "space_group": "P4/mmm", "property": "the elastic constants, and the bulk, shear and Young's moduli", "method": {"name": "small strains, starting from the crystal as relaxed in PBE", "program": "our DFT code", "run_in": "PBE", "as_run": ["Our DFT code strained the relaxed crystal, in PBE."], "in_general": "The cell is strained slightly along each independent direction, its atoms are relaxed, and the elastic constants are read from the stresses, in the ground state's own method and magnetic order. The moduli are Hill's means for a dense polycrystal at 0 K. They say how a perfect crystal gives at first, and nothing of when it yields or breaks. Our DFT code, VASP or ABINIT gives the forces and stresses, and our own scripts fit the constants to them. Outside our DFT code they also relax the atoms, and they correct VASP's stress for its cutoff."}, "notes": ["Our DFT code strained the relaxed crystal, in PBE."], "caution": "Some of these results are doubtful; see the notes after them.", "structure": {"cell": {"a": 4.711, "c": 7.563}, "sites": [["Ce", "1a", 0, 0, 0], ["Rh", "1b", 0, 0, 0.5], ["In", "1c", 0.5, 0.5, 0], ["In", "4i", 0, 0.5, 0.3028]], "relaxed_in": "PBE", "starting_structure": "a calculated one from the Materials Project"}, "values": {"bulk_modulus_in_GPa": null, "shear_modulus_in_GPa": null, "Young's_modulus_in_GPa": null}, "notes_on_the_results": {"notes": ["Stiffness: no reliable result. A strained cell lies 4.3 meV per atom lower than it would if its stress were linear in the strain, so the stresses give no reliable elastic constants. That can happen where a strain lets an open shell's orbitals or spins settle into another state, or where the crystal is near an instability.", "A linear fit to the stresses all the same gives, in GPa, C₁₁ = 131, C₁₂ = 39.1, C₁₃ = 48.8, C₃₃ = 119, C₄₄ = 40.9, C₆₆ = 37.0 (atoms relaxed under strains of about 2%, x along a and y in the plane of a and b). Hill's mean of those gives a bulk modulus of 72.7 GPa and a shear modulus of 39.9 GPa. These numbers may be far off, and don't count as results."]}, "run_times": {"this_calculation": ["Our DFT code, PBE relaxation in a fixed cell for the elastic constants, 10 runs (7 atoms, 2,025 k-points, spin-polarised): from 47 s (3 steps) to 4.7 min (4 steps) on 16 vCPUs, summing to 28 min."]}}